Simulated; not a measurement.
{"formula": "Ba5Si8O21", "space_group": "C2/c", "property": "infrared spectrum", "method": {"name": "r²SCAN, from the harmonic vibrations at Γ and the Born charges", "program": "dft", "known_error": "In our tests of r²SCAN on 200 measured infrared and Raman lines of 41 crystals, half of the frequencies were within 1.6% and nine in ten within 7%, soft ones worst, but no intensity was compared with a measurement."}, "notes": ["By symmetry, the optical modes are 49Ag + 50Bg, seen in Raman spectra alone; and 51Au + 51Bu, seen in infrared spectra alone.", "Only a few kinds of bond are examined in naming a mode's motion, so it may also stretch others.", "The lines are at their harmonic, transverse frequencies, and a negative one is imaginary. Stability away from Γ wasn't calculated. Intensities are areas, averaged over directions and for a mole of the formula as it's written. A relative one has the largest as 100, and is null where symmetry forbids the line. Brackets give the direction of the field that is absorbed. Only the main shares of the kinetic energy are given.", "The remaining notes are on the crystal's structure and ground state.", "The gap in r²SCAN is typically 20 to 30% too narrow, by our tests."], "caution": "Some of these results are doubtful; see the notes after them.", "values": {"infrared_active_lines": 102, "strongest_line_cm-1": null, "as_calculated_for_the_unstable_structure": {"strongest_line_cm-1": 1082, "its_intensity_km_per_mol": 2340, "total_intensity_km_per_mol": 22531, "highest_polar_longitudinal_frequency_cm-1": 1201, "lines": [{"frequency_cm-1": -58, "symmetry": "Bu (⊥ b)", "relative_intensity": 0, "raman_active": false, "kinetic_energy": "O 75%, Ba 19%"}, {"frequency_cm-1": -39, "symmetry": "Bg", "relative_intensity": null, "raman_active": true, "kinetic_energy": "O 81%"}, {"frequency_cm-1": 38, "symmetry": "Au (∥ b)", "relative_intensity": 0, "raman_active": false, "kinetic_energy": "Ba 57%, O 31%"}, {"frequency_cm-1": 48, "symmetry": "Ag", "relative_intensity": null, "raman_active": true, "kinetic_energy": "Ba 47%, O 34%, Si 19%"}, {"frequency_cm-1": 49, "symmetry": "Bu (⊥ b)", "relative_intensity": 0, "raman_active": false, "kinetic_energy": "Ba 68%, O 20%"}, {"frequency_cm-1": 50, "symmetry": "Bg", "relative_intensity": null, "raman_active": true, "kinetic_energy": "Ba 77%"}, {"frequency_cm-1": 53, "symmetry": "Ag", "relative_intensity": null, "raman_active": true, "kinetic_energy": "Ba 82%"}, {"frequency_cm-1": 57, "symmetry": "Au (∥ b)", "relative_intensity": 0, "raman_active": false, "kinetic_energy": "Ba 89%"}, {"frequency_cm-1": 58, "symmetry": "Bu (⊥ b)", "relative_intensity": 0, "raman_active": false, "kinetic_energy": "Ba 88%"}, {"frequency_cm-1": 62, "symmetry": "Bu (⊥ b)", "relative_intensity": 0, "raman_active": false, "kinetic_energy": "Ba 74%, O 17%"}, {"frequency_cm-1": 64, "symmetry": "Au (∥ b)", "relative_intensity": 0, "raman_active": false, "kinetic_energy": "Ba 56%, O 33%"}, {"frequency_cm-1": 66, "symmetry": "Au (∥ b)", "relative_intensity": 0, "raman_active": false, "kinetic_energy": "Ba 91%"}, {"frequency_cm-1": 66, "symmetry": "Bg", "relative_intensity": null, "raman_active": true, "kinetic_energy": "Ba 53%, O 30%, Si 17%"}, {"frequency_cm-1": 67, "symmetry": "Ag", "relative_intensity": null, "raman_active": true, "kinetic_energy": "Ba 73%, O 16%"}, {"frequency_cm-1": 67, "symmetry": "Bu (⊥ b)", "relative_intensity": 0, "raman_active": false, "kinetic_energy": "Ba 82%"}, {"frequency_cm-1": 73, "symmetry": "Bg", "relative_intensity": null, "raman_active": true, "kinetic_energy": "Ba 78%, O 15%"}, {"frequency_cm-1": 74, "symmetry": "Au (∥ b)", "relative_intensity": 0, "raman_active": false, "kinetic_energy": "Ba 90%"}, {"frequency_cm-1": 79, "symmetry": "Ag", "relative_intensity": null, "raman_active": true, "kinetic_energy": "Ba 63%, O 27%"}, {"frequency_cm-1": 80, "symmetry": "Bg", "relative_intensity": null, "raman_active": true, "kinetic_energy": "Ba 79%, O 15%"}, {"frequency_cm-1": 80, "symmetry": "Au (∥ b)", "relative_intensity": 1, "raman_active": false, "kinetic_energy": "Ba 63%, O 24%"}, {"frequency_cm-1": 81, "symmetry": "Bu (⊥ b)", "relative_intensity": 0, "raman_active": false, "kinetic_energy": "Ba 71%, O 22%"}, {"frequency_cm-1": 84, "symmetry": "Ag", "relative_intensity": null, "raman_active": true, "kinetic_energy": "Ba 53%, O 33%"}, {"frequency_cm-1": 88, "symmetry": "Bg", "relative_intensity": null, "raman_active": true, "kinetic_energy": "O 55%, Si 26%, Ba 19%"}, {"frequency_cm-1": 91, "symmetry": "Au (∥ b)", "relative_intensity": 0, "raman_active": false, "kinetic_energy": "Ba 67%, O 23%"}, {"frequency_cm-1": 91, "symmetry": "Bg", "relative_intensity": null, "raman_active": true, "kinetic_energy": "O 45%, Ba 28%, Si 27%"}, {"frequency_cm-1": 93, "symmetry": "Bu (⊥ b)", "relative_intensity": 0, "raman_active": false, "kinetic_energy": "Ba 52%, O 31%, Si 17%"}, {"frequency_cm-1": 94, "symmetry": "Ag", "relative_intensity": null, "raman_active": true, "kinetic_energy": "O 44%, Ba 31%, Si 25%"}, {"frequency_cm-1": 95, "symmetry": "Au (∥ b)", "relative_intensity": 10, "raman_active": false, "kinetic_energy": "Ba 61%, O 25%"}, {"frequency_cm-1": 95, "symmetry": "Bu (⊥ b)", "relative_intensity": 0, "raman_active": false, "kinetic_energy": "Ba 67%, O 22%"}, {"frequency_cm-1": 98, "symmetry": "Bg", "relative_intensity": null, "raman_active": true, "kinetic_energy": "O 42%, Ba 39%, Si 19%"}, {"frequency_cm-1": 100, "symmetry": "Bu (⊥ b)", "relative_intensity": 9, "raman_active": false, "kinetic_energy": "Ba 42%, O 38%, Si 20%"}, {"frequency_cm-1": 100, "symmetry": "Ag", "relative_intensity": null, "raman_active": true, "kinetic_energy": "Ba 77%"}, {"frequency_cm-1": 103, "symmetry": "Au (∥ b)", "relative_intensity": 3, "raman_active": false, "kinetic_energy": "O 53%, Ba 36%"}, {"frequency_cm-1": 105, "symmetry": "Bu (⊥ b)", "relative_intensity": 0, "raman_active": false, "kinetic_energy": "Ba 54%, O 33%"}, {"frequency_cm-1": 106, "symmetry": "Ag", "relative_intensity": null, "raman_active": true, "kinetic_energy": "O 50%, Ba 31%, Si 19%"}, {"frequency_cm-1": 109, "symmetry": "Bg", "relative_intensity": null, "raman_active": true, "kinetic_energy": "Ba 79%, O 15%"}, {"frequency_cm-1": 111, "symmetry": "Au (∥ b)", "relative_intensity": 3, "raman_active": false, "kinetic_energy": "Ba 51%, O 35%"}, {"frequency_cm-1": 111, "symmetry": "Bu (⊥ b)", "relative_intensity": 6, "raman_active": false, "kinetic_energy": "O 47%, Ba 31%, Si 22%"}, {"frequency_cm-1": 115, "symmetry": "Ag", "relative_intensity": null, "raman_active": true, "kinetic_energy": "O 58%, Ba 33%"}, {"frequency_cm-1": 115, "symmetry": "Au (∥ b)", "relative_intensity": 2, "raman_active": false, "kinetic_energy": "Ba 53%, O 37%"}, {"frequency_cm-1": 120, "symmetry": "Au (∥ b)", "relative_intensity": 0, "raman_active": false, "kinetic_energy": "O 58%, Si 26%, Ba 17%"}, {"frequency_cm-1": 123, "symmetry": "Bg", "relative_intensity": null, "raman_active": true, "kinetic_energy": "O 59%, Si 26%, Ba 15%"}, {"frequency_cm-1": 124, "symmetry": "Ag", "relative_intensity": null, "raman_active": true, "kinetic_energy": "Ba 45%, O 45%"}, {"frequency_cm-1": 125, "symmetry": "Au (∥ b)", "relative_intensity": 0, "raman_active": false, "kinetic_energy": "O 48%, Ba 41%"}, {"frequency_cm-1": 128, "symmetry": "Bu (⊥ b)", "relative_intensity": 8, "raman_active": false, "kinetic_energy": "Ba 54%, O 36%"}, {"frequency_cm-1": 132, "symmetry": "Bg", "relative_intensity": null, "raman_active": true, "kinetic_energy": "O 51%, Ba 28%, Si 21%"}, {"frequency_cm-1": 134, "symmetry": "Ag", "relative_intensity": null, "raman_active": true, "kinetic_energy": "O 63%, Si 20%, Ba 18%"}, {"frequency_cm-1": 141, "symmetry": "Bg", "relative_intensity": null, "raman_active": true, "kinetic_energy": "O 50%, Ba 35%, Si 15%"}, {"frequency_cm-1": 146, "symmetry": "Bu (⊥ b)", "relative_intensity": 3, "raman_active": false, "kinetic_energy": "O 67%, Ba 20%"}, {"frequency_cm-1": 147, "symmetry": "Ag", "relative_intensity": null, "raman_active": true, "kinetic_energy": "O 69%, Si 23%"}, {"frequency_cm-1": 156, "symmetry": "Bu (⊥ b)", "relative_intensity": 8, "raman_active": false, "kinetic_energy": "O 51%, Ba 30%, Si 18%"}, {"frequency_cm-1": 157, "symmetry": "Au (∥ b)", "relative_intensity": 0, "raman_active": false, "kinetic_energy": "O 54%, Ba 29%, Si 17%"}, {"frequency_cm-1": 158, "symmetry": "Bg", "relative_intensity": null, "raman_active": true, "kinetic_energy": "Ba 50%, O 35%, Si 15%"}, {"frequency_cm-1": 163, "symmetry": "Ag", "relative_intensity": null, "raman_active": true, "kinetic_energy": "O 72%, Si 17%"}, {"frequency_cm-1": 168, "symmetry": "Au (∥ b)", "relative_intensity": 0, "raman_active": false, "kinetic_energy": "O 72%"}, {"frequency_cm-1": 178, "symmetry": "Bg", "relative_intensity": null, "raman_active": true, "kinetic_energy": "O 93%"}, {"frequency_cm-1": 181, "symmetry": "Bu (⊥ b)", "relative_intensity": 6, "raman_active": false, "kinetic_energy": "O 91%"}, {"frequency_cm-1": 190, "symmetry": "Bg", "relative_intensity": null, "raman_active": true, "kinetic_energy": "O 77%, Si 19%"}, {"frequency_cm-1": 191, "symmetry": "Au (∥ b)", "relative_intensity": 0, "raman_active": false, "kinetic_energy": "O 76%, Si 17%"}, {"frequency_cm-1": 194, "symmetry": "Bu (⊥ b)", "relative_intensity": 9, "raman_active": false, "kinetic_energy": "O 72%, Si 17%"}, {"frequency_cm-1": 195, "symmetry": "Ag", "relative_intensity": null, "raman_active": true, "kinetic_energy": "O 75%"}, {"frequency_cm-1": 202, "symmetry": "Bu (⊥ b)", "relative_intensity": 9, "raman_active": false, "kinetic_energy": "O 73%"}, {"frequency_cm-1": 203, "symmetry": "Au (∥ b)", "relative_intensity": 1, "raman_active": false, "kinetic_energy": "O 85%"}, {"frequency_cm-1": 204, "symmetry": "Bg", "relative_intensity": null, "raman_active": true, "kinetic_energy": "O 75%, Si 22%"}, {"frequency_cm-1": 207, "symmetry": "Ag", "relative_intensity": null, "raman_active": true, "kinetic_energy": "O 83%"}, {"frequency_cm-1": 212, "symmetry": "Bu (⊥ b)", "relative_intensity": 1, "raman_active": false, "kinetic_energy": "O 83%"}, {"frequency_cm-1": 213, "symmetry": "Bg", "relative_intensity": null, "raman_active": true, "kinetic_energy": "O 87%"}, {"frequency_cm-1": 217, "symmetry": "Au (∥ b)", "relative_intensity": 0, "raman_active": false, "kinetic_energy": "O 81%"}, {"frequency_cm-1": 218, "symmetry": "Ag", "relative_intensity": null, "raman_active": true, "kinetic_energy": "O 84%"}, {"frequency_cm-1": 229, "symmetry": "Bu (⊥ b)", "relative_intensity": 0, "raman_active": false, "kinetic_energy": "O 87%"}, {"frequency_cm-1": 234, "symmetry": "Ag", "relative_intensity": null, "raman_active": true, "kinetic_energy": "O 91%"}, {"frequency_cm-1": 238, "symmetry": "Bg", "relative_intensity": null, "raman_active": true, "kinetic_energy": "O 88%"}, {"frequency_cm-1": 242, "symmetry": "Au (∥ b)", "relative_intensity": 5, "raman_active": false, "kinetic_energy": "O 87%"}, {"frequency_cm-1": 249, "symmetry": "Ag", "relative_intensity": null, "raman_active": true, "kinetic_energy": "O 89%"}, {"frequency_cm-1": 251, "symmetry": "Bu (⊥ b)", "relative_intensity": 0, "raman_active": false, "kinetic_energy": "O 91%"}, {"frequency_cm-1": 251, "symmetry": "Au (∥ b)", "relative_intensity": 0, "raman_active": false, "kinetic_energy": "O 89%"}, {"frequency_cm-1": 262, "symmetry": "Bg", "relative_intensity": null, "raman_active": true, "kinetic_energy": "O 89%"}, {"frequency_cm-1": 264, "symmetry": "Bu (⊥ b)", "relative_intensity": 0, "raman_active": false, "kinetic_energy": "O 91%"}, {"frequency_cm-1": 265, "symmetry": "Ag", "relative_intensity": null, "raman_active": true, "kinetic_energy": "O 89%"}, {"frequency_cm-1": 273, "symmetry": "Au (∥ b)", "relative_intensity": 0, "raman_active": false, "kinetic_energy": "O 91%"}, {"frequency_cm-1": 277, "symmetry": "Bg", "relative_intensity": null, "raman_active": true, "kinetic_energy": "O 93%"}, {"frequency_cm-1": 280, "symmetry": "Au (∥ b)", "relative_intensity": 1, "raman_active": false, "kinetic_energy": "O 91%"}, {"frequency_cm-1": 288, "symmetry": "Ag", "relative_intensity": null, "raman_active": true, "kinetic_energy": "O 91%"}, {"frequency_cm-1": 294, "symmetry": "Bu (⊥ b)", "relative_intensity": 2, "raman_active": false, "kinetic_energy": "O 81%, Si 19%"}, {"frequency_cm-1": 298, "symmetry": "Bg", "relative_intensity": null, "raman_active": true, "kinetic_energy": "O 85%"}, {"frequency_cm-1": 299, "symmetry": "Au (∥ b)", "relative_intensity": 2, "raman_active": false, "kinetic_energy": "O 87%"}, {"frequency_cm-1": 306, "symmetry": "Bg", "relative_intensity": null, "raman_active": true, "kinetic_energy": "O 90%"}, {"frequency_cm-1": 307, "symmetry": "Ag", "relative_intensity": null, "raman_active": true, "kinetic_energy": "O 84%, Si 15%"}, {"frequency_cm-1": 309, "symmetry": "Bu (⊥ b)", "relative_intensity": 0, "raman_active": false, "kinetic_energy": "O 92%"}, {"frequency_cm-1": 311, "symmetry": "Au (∥ b)", "relative_intensity": 3, "raman_active": false, "kinetic_energy": "O 87%"}, {"frequency_cm-1": 319, "symmetry": "Bu (⊥ b)", "relative_intensity": 1, "raman_active": false, "kinetic_energy": "O 86%"}, {"frequency_cm-1": 319, "symmetry": "Ag", "relative_intensity": null, "raman_active": true, "kinetic_energy": "O 83%, Si 16%"}, {"frequency_cm-1": 320, "symmetry": "Bg", "relative_intensity": null, "raman_active": true, "kinetic_energy": "O 85%"}, {"frequency_cm-1": 324, "symmetry": "Au (∥ b)", "relative_intensity": 0, "raman_active": false, "kinetic_energy": "O 84%, Si 16%"}, {"frequency_cm-1": 334, "symmetry": "Ag", "relative_intensity": null, "raman_active": true, "kinetic_energy": "O 87%"}, {"frequency_cm-1": 351, "symmetry": "Au (∥ b)", "relative_intensity": 2, "raman_active": false, "kinetic_energy": "O 94%"}, {"frequency_cm-1": 352, "symmetry": "Ag", "relative_intensity": null, "raman_active": true, "kinetic_energy": "O 95%"}, {"frequency_cm-1": 358, "symmetry": "Bg", "relative_intensity": null, "raman_active": true, "kinetic_energy": "O 94%"}, {"frequency_cm-1": 361, "symmetry": "Bu (⊥ b)", "relative_intensity": 1, "raman_active": false, "kinetic_energy": "O 91%"}, {"frequency_cm-1": 373, "symmetry": "Au (∥ b)", "relative_intensity": 1, "raman_active": false, "kinetic_energy": "O 94%"}, {"frequency_cm-1": 373, "symmetry": "Bu (⊥ b)", "relative_intensity": 1, "raman_active": false, "kinetic_energy": "O 88%"}, {"frequency_cm-1": 377, "symmetry": "Bg", "relative_intensity": null, "raman_active": true, "kinetic_energy": "O 76%, Si 24%"}, {"frequency_cm-1": 377, "symmetry": "Bu (⊥ b)", "relative_intensity": 5, "raman_active": false, "kinetic_energy": "O 72%, Si 28%"}, {"frequency_cm-1": 378, "symmetry": "Ag", "relative_intensity": null, "raman_active": true, "kinetic_energy": "O 93%"}, {"frequency_cm-1": 383, "symmetry": "Bg", "relative_intensity": null, "raman_active": true, "kinetic_energy": "O 79%, Si 20%"}, {"frequency_cm-1": 385, "symmetry": "Ag", "relative_intensity": null, "raman_active": true, "kinetic_energy": "O 84%, Si 16%"}, {"frequency_cm-1": 394, "symmetry": "Au (∥ b)", "relative_intensity": 3, "raman_active": false, "kinetic_energy": "O 77%, Si 22%"}, {"frequency_cm-1": 402, "symmetry": "Bu (⊥ b)", "relative_intensity": 3, "raman_active": false, "kinetic_energy": "O 75%, Si 24%"}, {"frequency_cm-1": 402, "symmetry": "Bg", "relative_intensity": null, "raman_active": true, "kinetic_energy": "O 79%, Si 21%"}, {"frequency_cm-1": 418, "symmetry": "Au (∥ b)", "relative_intensity": 10, "raman_active": false, "kinetic_energy": "O 69%, Si 30%"}, {"frequency_cm-1": 426, "symmetry": "Ag", "relative_intensity": null, "raman_active": true, "kinetic_energy": "O 69%, Si 30%"}, {"frequency_cm-1": 431, "symmetry": "Bg", "relative_intensity": null, "raman_active": true, "kinetic_energy": "O 70%, Si 30%"}, {"frequency_cm-1": 439, "symmetry": "Bu (⊥ b)", "relative_intensity": 22, "raman_active": false, "kinetic_energy": "O 71%, Si 29%"}, {"frequency_cm-1": 451, "symmetry": "Bu (⊥ b)", "relative_intensity": 9, "raman_active": false, "kinetic_energy": "O 69%, Si 31%"}, {"frequency_cm-1": 452, "symmetry": "Bg", "relative_intensity": null, "raman_active": true, "kinetic_energy": "O 71%, Si 29%"}, {"frequency_cm-1": 452, "symmetry": "Au (∥ b)", "relative_intensity": 33, "raman_active": false, "kinetic_energy": "O 61%, Si 39%"}, {"frequency_cm-1": 454, "symmetry": "Ag", "relative_intensity": null, "raman_active": true, "kinetic_energy": "O 59%, Si 41%"}, {"frequency_cm-1": 464, "symmetry": "Ag", "relative_intensity": null, "raman_active": true, "kinetic_energy": "O 72%, Si 28%"}, {"frequency_cm-1": 465, "symmetry": "Bu (⊥ b)", "relative_intensity": 6, "raman_active": false, "kinetic_energy": "O 62%, Si 38%"}, {"frequency_cm-1": 469, "symmetry": "Bg", "relative_intensity": null, "raman_active": true, "kinetic_energy": "O 65%, Si 35%"}, {"frequency_cm-1": 469, "symmetry": "Au (∥ b)", "relative_intensity": 1, "raman_active": false, "kinetic_energy": "O 72%, Si 27%"}, {"frequency_cm-1": 472, "symmetry": "Au (∥ b)", "relative_intensity": 14, "raman_active": false, "kinetic_energy": "O 80%, Si 19%"}, {"frequency_cm-1": 473, "symmetry": "Ag", "relative_intensity": null, "raman_active": true, "kinetic_energy": "O 81%, Si 19%"}, {"frequency_cm-1": 476, "symmetry": "Bg", "relative_intensity": null, "raman_active": true, "kinetic_energy": "O 78%, Si 22%"}, {"frequency_cm-1": 480, "symmetry": "Bu (⊥ b)", "relative_intensity": 5, "raman_active": false, "kinetic_energy": "O 83%, Si 17%"}, {"frequency_cm-1": 496, "symmetry": "Au (∥ b)", "relative_intensity": 17, "raman_active": false, "kinetic_energy": "O 63%, Si 37%"}, {"frequency_cm-1": 499, "symmetry": "Ag", "relative_intensity": null, "raman_active": true, "kinetic_energy": "O 65%, Si 35%"}, {"frequency_cm-1": 503, "symmetry": "Bu (⊥ b)", "relative_intensity": 24, "raman_active": false, "kinetic_energy": "O 65%, Si 35%"}, {"frequency_cm-1": 504, "symmetry": "Bg", "relative_intensity": null, "raman_active": true, "kinetic_energy": "O 66%, Si 33%"}, {"frequency_cm-1": 513, "symmetry": "Au (∥ b)", "relative_intensity": 0, "raman_active": false, "kinetic_energy": "O 67%, Si 33%"}, {"frequency_cm-1": 514, "symmetry": "Ag", "relative_intensity": null, "raman_active": true, "kinetic_energy": "O 66%, Si 33%"}, {"frequency_cm-1": 515, "symmetry": "Bu (⊥ b)", "relative_intensity": 5, "raman_active": false, "kinetic_energy": "O 62%, Si 37%"}, {"frequency_cm-1": 522, "symmetry": "Bg", "relative_intensity": null, "raman_active": true, "kinetic_energy": "O 65%, Si 35%"}, {"frequency_cm-1": 529, "symmetry": "Au (∥ b)", "relative_intensity": 8, "raman_active": false, "kinetic_energy": "O 69%, Si 31%"}, {"frequency_cm-1": 530, "symmetry": "Ag", "relative_intensity": null, "raman_active": true, "kinetic_energy": "O 71%, Si 29%"}, {"frequency_cm-1": 533, "symmetry": "Bu (⊥ b)", "relative_intensity": 7, "raman_active": false, "kinetic_energy": "O 66%, Si 34%"}, {"frequency_cm-1": 536, "symmetry": "Au (∥ b)", "relative_intensity": 0, "raman_active": false, "kinetic_energy": "O 59%, Si 41%"}, {"frequency_cm-1": 537, "symmetry": "Bg", "relative_intensity": null, "raman_active": true, "kinetic_energy": "O 66%, Si 33%"}, {"frequency_cm-1": 539, "symmetry": "Ag", "relative_intensity": null, "raman_active": true, "kinetic_energy": "O 59%, Si 41%"}, {"frequency_cm-1": 572, "symmetry": "Bg", "relative_intensity": null, "raman_active": true, "kinetic_energy": "O 62%, Si 38%"}, {"frequency_cm-1": 576, "symmetry": "Bu (⊥ b)", "relative_intensity": 8, "raman_active": false, "kinetic_energy": "O 65%, Si 35%"}, {"frequency_cm-1": 611, "symmetry": "Ag", "relative_intensity": null, "raman_active": true, "kinetic_energy": "O 64%, Si 36%"}, {"frequency_cm-1": 617, "symmetry": "Au (∥ b)", "relative_intensity": 2, "raman_active": false, "kinetic_energy": "O 63%, Si 36%"}, {"frequency_cm-1": 625, "symmetry": "Bu (⊥ b)", "relative_intensity": 1, "raman_active": false, "kinetic_energy": "O 61%, Si 39%"}, {"frequency_cm-1": 628, "symmetry": "Bg", "relative_intensity": null, "raman_active": true, "kinetic_energy": "O 61%, Si 39%"}, {"frequency_cm-1": 701, "symmetry": "Au (∥ b)", "relative_intensity": 0, "raman_active": false, "kinetic_energy": "Si 62%, O 38%"}, {"frequency_cm-1": 703, "symmetry": "Ag", "relative_intensity": null, "raman_active": true, "kinetic_energy": "Si 61%, O 39%"}, {"frequency_cm-1": 730, "symmetry": "Bg", "relative_intensity": null, "raman_active": true, "kinetic_energy": "Si 66%, O 34%", "motion": "stretches Si–O"}, {"frequency_cm-1": 732, "symmetry": "Bu (⊥ b)", "relative_intensity": 6, "raman_active": false, "kinetic_energy": "Si 65%, O 35%", "motion": "stretches Si–O"}, {"frequency_cm-1": 737, "symmetry": "Au (∥ b)", "relative_intensity": 7, "raman_active": false, "kinetic_energy": "Si 70%, O 30%", "motion": "stretches Si–O"}, {"frequency_cm-1": 738, "symmetry": "Ag", "relative_intensity": null, "raman_active": true, "kinetic_energy": "Si 68%, O 32%", "motion": "stretches Si–O"}, {"frequency_cm-1": 748, "symmetry": "Bu (⊥ b)", "relative_intensity": 18, "raman_active": false, "kinetic_energy": "Si 63%, O 37%", "motion": "stretches Si–O"}, {"frequency_cm-1": 750, "symmetry": "Ag", "relative_intensity": null, "raman_active": true, "kinetic_energy": "Si 69%, O 31%", "motion": "stretches Si–O"}, {"frequency_cm-1": 753, "symmetry": "Au (∥ b)", "relative_intensity": 2, "raman_active": false, "kinetic_energy": "Si 67%, O 33%", "motion": "stretches Si–O"}, {"frequency_cm-1": 755, "symmetry": "Bg", "relative_intensity": null, "raman_active": true, "kinetic_energy": "Si 59%, O 41%", "motion": "stretches Si–O"}, {"frequency_cm-1": 767, "symmetry": "Bu (⊥ b)", "relative_intensity": 16, "raman_active": false, "kinetic_energy": "Si 68%, O 32%", "motion": "stretches Si–O"}, {"frequency_cm-1": 770, "symmetry": "Ag", "relative_intensity": null, "raman_active": true, "kinetic_energy": "Si 68%, O 32%", "motion": "stretches Si–O"}, {"frequency_cm-1": 776, "symmetry": "Bg", "relative_intensity": null, "raman_active": true, "kinetic_energy": "Si 63%, O 37%", "motion": "stretches Si–O"}, {"frequency_cm-1": 777, "symmetry": "Au (∥ b)", "relative_intensity": 3, "raman_active": false, "kinetic_energy": "Si 64%, O 36%", "motion": "stretches Si–O"}, {"frequency_cm-1": 926, "symmetry": "Ag", "relative_intensity": null, "raman_active": true, "kinetic_energy": "O 75%, Si 25%", "motion": "stretches Si–O"}, {"frequency_cm-1": 929, "symmetry": "Bu (⊥ b)", "relative_intensity": 51, "raman_active": false, "kinetic_energy": "O 77%, Si 23%", "motion": "stretches Si–O"}, {"frequency_cm-1": 932, "symmetry": "Au (∥ b)", "relative_intensity": 26, "raman_active": false, "kinetic_energy": "O 74%, Si 26%", "motion": "stretches Si–O"}, {"frequency_cm-1": 940, "symmetry": "Bu (⊥ b)", "relative_intensity": 9, "raman_active": false, "kinetic_energy": "O 78%, Si 22%", "motion": "stretches Si–O"}, {"frequency_cm-1": 940, "symmetry": "Bg", "relative_intensity": null, "raman_active": true, "kinetic_energy": "O 77%, Si 23%", "motion": "stretches Si–O"}, {"frequency_cm-1": 941, "symmetry": "Ag", "relative_intensity": null, "raman_active": true, "kinetic_energy": "O 78%, Si 22%", "motion": "stretches Si–O"}, {"frequency_cm-1": 942, "symmetry": "Au (∥ b)", "relative_intensity": 52, "raman_active": false, "kinetic_energy": "O 79%, Si 21%", "motion": "stretches Si–O"}, {"frequency_cm-1": 945, "symmetry": "Bg", "relative_intensity": null, "raman_active": true, "kinetic_energy": "O 79%, Si 21%", "motion": "stretches Si–O"}, {"frequency_cm-1": 974, "symmetry": "Bu (⊥ b)", "relative_intensity": 44, "raman_active": false, "kinetic_energy": "O 78%, Si 22%", "motion": "stretches Si–O"}, {"frequency_cm-1": 976, "symmetry": "Bg", "relative_intensity": null, "raman_active": true, "kinetic_energy": "O 79%, Si 21%", "motion": "stretches Si–O"}, {"frequency_cm-1": 977, "symmetry": "Au (∥ b)", "relative_intensity": 85, "raman_active": false, "kinetic_energy": "O 78%, Si 22%", "motion": "stretches Si–O"}, {"frequency_cm-1": 978, "symmetry": "Ag", "relative_intensity": null, "raman_active": true, "kinetic_energy": "O 78%, Si 22%", "motion": "stretches Si–O"}, {"frequency_cm-1": 979, "symmetry": "Bu (⊥ b)", "relative_intensity": 39, "raman_active": false, "kinetic_energy": "O 75%, Si 25%", "motion": "stretches Si–O"}, {"frequency_cm-1": 987, "symmetry": "Bg", "relative_intensity": null, "raman_active": true, "kinetic_energy": "O 81%, Si 19%", "motion": "stretches Si–O"}, {"frequency_cm-1": 997, "symmetry": "Au (∥ b)", "relative_intensity": 6, "raman_active": false, "kinetic_energy": "O 74%, Si 26%", "motion": "stretches Si–O"}, {"frequency_cm-1": 1005, "symmetry": "Ag", "relative_intensity": null, "raman_active": true, "kinetic_energy": "O 63%, Si 37%", "motion": "stretches Si–O"}, {"frequency_cm-1": 1005, "symmetry": "Au (∥ b)", "relative_intensity": 0, "raman_active": false, "kinetic_energy": "O 57%, Si 43%", "motion": "stretches Si–O"}, {"frequency_cm-1": 1007, "symmetry": "Bu (⊥ b)", "relative_intensity": 52, "raman_active": false, "kinetic_energy": "O 74%, Si 26%", "motion": "stretches Si–O"}, {"frequency_cm-1": 1009, "symmetry": "Bg", "relative_intensity": null, "raman_active": true, "kinetic_energy": "O 60%, Si 40%", "motion": "stretches Si–O"}, {"frequency_cm-1": 1009, "symmetry": "Bg", "relative_intensity": null, "raman_active": true, "kinetic_energy": "O 67%, Si 33%", "motion": "stretches Si–O"}, {"frequency_cm-1": 1011, "symmetry": "Ag", "relative_intensity": null, "raman_active": true, "kinetic_energy": "O 73%, Si 27%", "motion": "stretches Si–O"}, {"frequency_cm-1": 1017, "symmetry": "Au (∥ b)", "relative_intensity": 0, "raman_active": false, "kinetic_energy": "O 69%, Si 31%", "motion": "stretches Si–O"}, {"frequency_cm-1": 1019, "symmetry": "Bu (⊥ b)", "relative_intensity": 42, "raman_active": false, "kinetic_energy": "O 61%, Si 39%", "motion": "stretches Si–O"}, {"frequency_cm-1": 1029, "symmetry": "Ag", "relative_intensity": null, "raman_active": true, "kinetic_energy": "O 62%, Si 38%", "motion": "stretches Si–O"}, {"frequency_cm-1": 1037, "symmetry": "Bu (⊥ b)", "relative_intensity": 40, "raman_active": false, "kinetic_energy": "O 65%, Si 35%", "motion": "stretches Si–O"}, {"frequency_cm-1": 1041, "symmetry": "Bg", "relative_intensity": null, "raman_active": true, "kinetic_energy": "O 73%, Si 27%", "motion": "stretches Si–O"}, {"frequency_cm-1": 1047, "symmetry": "Bu (⊥ b)", "relative_intensity": 22, "raman_active": false, "kinetic_energy": "O 61%, Si 39%", "motion": "stretches Si–O"}, {"frequency_cm-1": 1053, "symmetry": "Au (∥ b)", "relative_intensity": 3, "raman_active": false, "kinetic_energy": "O 67%, Si 33%", "motion": "stretches Si–O"}, {"frequency_cm-1": 1055, "symmetry": "Bg", "relative_intensity": null, "raman_active": true, "kinetic_energy": "O 61%, Si 39%", "motion": "stretches Si–O"}, {"frequency_cm-1": 1056, "symmetry": "Ag", "relative_intensity": null, "raman_active": true, "kinetic_energy": "O 64%, Si 36%", "motion": "stretches Si–O"}, {"frequency_cm-1": 1066, "symmetry": "Au (∥ b)", "relative_intensity": 0, "raman_active": false, "kinetic_energy": "O 64%, Si 36%", "motion": "stretches Si–O"}, {"frequency_cm-1": 1067, "symmetry": "Ag", "relative_intensity": null, "raman_active": true, "kinetic_energy": "O 61%, Si 39%", "motion": "stretches Si–O"}, {"frequency_cm-1": 1068, "symmetry": "Bu (⊥ b)", "relative_intensity": 6, "raman_active": false, "kinetic_energy": "O 68%, Si 31%", "motion": "stretches Si–O"}, {"frequency_cm-1": 1076, "symmetry": "Au (∥ b)", "relative_intensity": 3, "raman_active": false, "kinetic_energy": "O 68%, Si 32%", "motion": "stretches Si–O"}, {"frequency_cm-1": 1078, "symmetry": "Ag", "relative_intensity": null, "raman_active": true, "kinetic_energy": "O 71%, Si 29%", "motion": "stretches Si–O"}, {"frequency_cm-1": 1082, "symmetry": "Bu (⊥ b)", "relative_intensity": 100, "raman_active": false, "kinetic_energy": "O 71%, Si 29%", "motion": "stretches Si–O"}, {"frequency_cm-1": 1094, "symmetry": "Bg", "relative_intensity": null, "raman_active": true, "kinetic_energy": "O 64%, Si 36%", "motion": "stretches Si–O"}, {"frequency_cm-1": 1099, "symmetry": "Ag", "relative_intensity": null, "raman_active": true, "kinetic_energy": "O 70%, Si 30%", "motion": "stretches Si–O"}, {"frequency_cm-1": 1115, "symmetry": "Au (∥ b)", "relative_intensity": 0, "raman_active": false, "kinetic_energy": "O 64%, Si 35%", "motion": "stretches Si–O"}, {"frequency_cm-1": 1128, "symmetry": "Bg", "relative_intensity": null, "raman_active": true, "kinetic_energy": "O 72%, Si 28%", "motion": "stretches Si–O"}, {"frequency_cm-1": 1177, "symmetry": "Bu (⊥ b)", "relative_intensity": 36, "raman_active": false, "kinetic_energy": "O 78%, Si 21%", "motion": "stretches Si–O"}, {"frequency_cm-1": 1188, "symmetry": "Bg", "relative_intensity": null, "raman_active": true, "kinetic_energy": "O 70%, Si 30%", "motion": "stretches Si–O"}]}}, "structure": {"cell": {"a": 32.902, "b": 4.706, "c": 13.919, "beta": 98.02}, "sites": [["Ba", "4a", 0, 0, 0], ["Ba", "8f", 0.1119, 0.4835, 0.4445], ["Ba", "8f", 0.2181, 0.02, 0.8836], ["Si", "8f", 0.0494, 0.0774, 0.777], ["Si", "8f", 0.0714, 0.4271, 0.1608], ["Si", "8f", 0.1651, 0.4393, 0.209], ["Si", "8f", 0.193, 0.0592, 0.6012], ["O", "4e", 0, 0.9452, 0.25], ["O", "8f", 0.0435, 0.5032, 0.0624], ["O", "8f", 0.0627, 0.4083, 0.7598], ["O", "8f", 0.0649, 0.0086, 0.3859], ["O", "8f", 0.0676, 0.0921, 0.1896], ["O", "8f", 0.1194, 0.4802, 0.1466], ["O", "8f", 0.1599, -0.0234, 0.0062], ["O", "8f", 0.1677, 0.5139, 0.3204], ["O", "8f", 0.18, 0.1109, 0.1971], ["O", "8f", 0.1957, 0.3882, 0.6458], ["O", "8f", 0.2388, -0.0089, 0.581]], "relaxed_in": "r²SCAN", "starting_structure": "a measured one from the Crystallography Open Database"}, "ground_state": {"method": "r²SCAN", "program": "dft", "energy_above_hull_meV_per_atom": 4, "magnetic_order": "none"}, "notes_on_the_results": {"notes": ["The second strongest line, at 977 cm⁻¹, is 85% as strong as the strongest, so a small error could make them change places. No line or strength counts as a value, since the structure is unstable.", "The Born charges, as means over directions and each element's atoms, are 2.61 for Ba, 3.10 for Si and −1.80 for O. A line's dipole needn't follow from the mean Born charges, since their principal values run from −3.28 to −1.00 for O.", "An imaginary frequency means that in r²SCAN the crystal would distort along that vibration. Moving the atoms along the vibration at 58i cm⁻¹ would lower the space group to Cc."]}, "run_times": {"this_property": ["r²SCAN DFPT Γ-point phonons, permittivity and Born charges with their ground state (68 atoms, 10 k-points, further k-points of its own for the field's response): 7.9 min on 16 vCPUs (AMD EPYC)."]}}